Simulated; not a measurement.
{"formula": "Rb3NaTh2S6", "space_group": "C2/m", "property": "phonon spectrum", "method": {"name": "harmonic phonons by finite displacements in r²SCAN+rVV10", "program": "The DFT code for the forces and phonopy 4.13 for the interpolation, with our own scripts for the force constants and sums", "known_error": "In our tests of r²SCAN on insulators without moments, the highest optical frequency at Γ, without any longitudinal shift, was typically 1.3% from the measured one (91 crystals) and the entropy at 298 K 1.2% (62), with nine in ten within about 6 and 4%, but one soft polar mode was 30% too low."}, "notes": ["The force constants are from frozen waves at 6 distinct wavevectors, on a superlattice that is at least 14 Å across.", "The LO–TO splitting is from Born charges and ε∞ found by perturbation theory with r²SCAN.", "The optical frequencies at Γ are without the shift of the longitudinal modes.", "The sums over the modes are given whether or not the crystal survives to each temperature, and leave out anharmonicity and thermal expansion.", "An instability between the calculated wavevectors could be missed, as could a weak one to a uniform strain.", "The Debye temperature is that of a Debye spectrum with the same mean frequency, and can lie far from the usual one, which rests on the sound waves.", "The dispersion's lines are in the reciprocal axes of the conventional cell, and run from Γ up to the wave that doubles the primitive cell. A point with * is interpolated, which is least sure for the lowest branches, and can make a real mode imaginary. At ζ = 0 the longitudinal modes have their shift for that direction.", "Wavevectors q are in the reciprocal axes of the conventional cell. After ≡ comes the shortest equivalent one.", "The vibrations are calculated without spin–orbit coupling, which can shift them with such heavy atoms.", "The remaining notes are on the crystal's structure and ground state.", "The gap in r²SCAN+rVV10 is typically 20 to 30% too narrow, by our tests."], "structure": {"cell": {"a": 7.295, "b": 12.628, "c": 7.965, "beta": 107.55}, "sites": [["Rb", "2a", 0, 0, 0], ["Rb", "4g", 0, 0.3436, 0], ["Na", "2d", 0, 0.5, 0.5], ["Th", "4h", 0, 0.1675, 0.5], ["S", "4i", 0.2119, 0, 0.696], ["S", "8j", 0.2452, 0.3218, 0.7018]], "relaxed_in": "r²SCAN+rVV10", "starting_structure": "a calculated one from the Alexandria database"}, "values": {"has_imaginary_modes": false, "highest_frequency_cm-1": 308, "optical_frequencies_at_gamma_cm-1": [64, 70, 72, 76, 76, 77, 79, 85, 92, 103, 122, 123, 125, 136, 139, 142, 142, 147, 160, 170, 171, 210, 213, 216, 223, 224, 225, 226, 239, 243, 248, 285, 304], "highest_longitudinal_frequency_at_gamma_cm-1": 307, "frequencies_at_zone_boundary_cm-1": {"q = (1, 0, 0) ≡ (0, 1, 0)": [38, 52, 53, 61, 62, 71, 73, 77, 78, 82, 84, 96, 100, 101, 105, 124, 133, 140, 144, 146, 150, 156, 173, 184, 205, 218, 220, 221, 231, 233, 234, 246, 253, 266, 306, 306], "q = (0, 0, 1/2)": [38, 39, 54, 58, 65, 70, 75, 76, 78, 81, 84, 90, 101, 113, 122, 122, 136, 139, 140, 147, 152, 159, 167, 179, 212, 212, 216, 221, 223, 226, 227, 239, 242, 289, 297, 304], "q = (1/2, 1/2, 0)": [41, 49, 55, 61, 65, 69, 74, 77, 83, 85, 91, 92, 92, 106, 106, 117, 135, 139, 143, 148, 150, 159, 165, 185, 208, 217, 220, 226, 229, 233, 235, 248, 255, 262, 303, 306], "q = (1, 0, 1/2) ≡ (0, 1, 1/2)": [44, 53, 57, 59, 63, 64, 72, 74, 85, 85, 89, 92, 92, 102, 111, 117, 137, 142, 144, 148, 150, 154, 170, 183, 206, 218, 220, 224, 229, 235, 240, 247, 252, 260, 300, 303], "q = (1/2, 1/2, 1/2)": [47, 50, 52, 60, 63, 67, 73, 74, 78, 80, 88, 91, 97, 104, 110, 117, 139, 140, 143, 144, 149, 162, 169, 185, 208, 217, 219, 223, 230, 234, 239, 240, 256, 261, 300, 305]}, "dispersion_cm-1": {"(ζ, 0, 0)": {"ζ = 0": [0, 0, 0, 64, 70, 72, 76, 76, 77, 79, 85, 92, 103, 122, 123, 125, 136, 139, 142, 142, 150, 160, 171, 184, 213, 216, 223, 224, 224, 225, 239, 243, 245, 285, 304, 306], "ζ = 1/2*": [51, 51, 57, 58, 62, 65, 72, 76, 82, 85, 89, 91, 94, 102, 113, 118, 136, 136, 143, 148, 151, 158, 165, 186, 209, 215, 218, 224, 228, 235, 241, 247, 249, 266, 304, 305], "ζ = 1": [38, 52, 53, 61, 62, 71, 73, 77, 78, 82, 84, 96, 100, 101, 105, 124, 133, 140, 144, 146, 150, 156, 173, 184, 205, 218, 220, 221, 231, 233, 234, 246, 253, 266, 306, 306]}, "(0, ζ, 0)": {"ζ = 0": [0, 0, 0, 64, 70, 72, 76, 76, 77, 79, 85, 92, 103, 122, 123, 125, 136, 139, 142, 142, 147, 170, 171, 177, 210, 216, 223, 224, 225, 225, 239, 243, 248, 285, 304, 307], "ζ = 1/2*": [21, 32, 48, 61, 66, 70, 70, 74, 80, 82, 84, 93, 103, 108, 113, 126, 138, 140, 143, 145, 147, 163, 171, 181, 208, 218, 219, 223, 229, 229, 239, 245, 246, 277, 304, 307], "ζ = 1": [38, 52, 53, 61, 62, 71, 73, 77, 78, 82, 84, 96, 100, 101, 105, 124, 133, 140, 144, 146, 150, 156, 173, 184, 205, 218, 220, 221, 231, 233, 234, 246, 253, 266, 306, 306]}, "(0, 0, ζ)": {"ζ = 0": [0, 0, 0, 64, 70, 72, 76, 77, 77, 79, 85, 92, 104, 122, 123, 131, 136, 139, 142, 143, 155, 160, 171, 171, 210, 213, 216, 223, 224, 225, 225, 239, 243, 285, 300, 304], "ζ = 1/4*": [24, 24, 41, 61, 66, 71, 74, 75, 78, 81, 88, 88, 103, 122, 122, 124, 136, 139, 141, 144, 152, 160, 168, 177, 211, 213, 216, 222, 223, 226, 226, 239, 242, 287, 299, 304], "ζ = 1/2": [38, 39, 54, 58, 65, 70, 75, 76, 78, 81, 84, 90, 101, 113, 122, 122, 136, 139, 140, 147, 152, 159, 167, 179, 212, 212, 216, 221, 223, 226, 227, 239, 242, 289, 297, 304]}}, "density_of_states": {"bin_width_cm-1": 20, "percent_of_modes": [0, 2, 7, 15, 11, 8, 6, 11, 4, 3, 7, 12, 6, 2, 2, 4]}, "mean_frequency_cm-1": 150, "mean_frequency_by_element_cm-1": {"Rb": 81, "Na": 134, "Th": 102, "S": 204}, "debye_temperature_of_the_mean_frequency_K": 288, "widest_gap_cm-1": 19, "branch_groups": [{"branches": 24, "range_cm-1": [0, 186], "kinetic_energy_percent": {"Rb": 37, "S": 29, "Th": 22, "Na": 12}}, {"branches": 12, "range_cm-1": [205, 308], "kinetic_energy_percent": {"S": 93}}], "zero_point_energy_meV_per_atom": 28.0, "vibrational_free_energy_meV_per_atom": {"50 K": 27, "100 K": 22, "200 K": -1, "298 K": -34, "600 K": -180, "1000 K": -434}, "vibrational_entropy_J_per_K_mol_atoms": {"50 K": 5.3, "100 K": 14.3, "200 K": 28.2, "298 K": 37.4, "600 K": 54.3, "1000 K": 66.9}, "isochoric_heat_capacity_J_per_K_mol_atoms": {"50 K": 9.1, "100 K": 17.0, "200 K": 22.2, "298 K": 23.6, "600 K": 24.6, "1000 K": 24.8}, "isochoric_specific_heat_at_298_K_J_per_g_K": 0.303, "mean_on_site_force_constant_N_per_m": {"Rb": 37, "Na": 25, "Th": 194, "S": 86}, "rms_displacement_along_one_axis_at_298_K_Å": {"Rb": 0.133, "Na": 0.148, "Th": 0.089, "S": 0.108}, "rms_displacement_along_one_axis_at_0_K_Å": {"Rb": 0.052, "Na": 0.076, "Th": 0.031, "S": 0.055}, "rms_displacement_by_axis_at_298_K_Å": {"Rb": {"a": 0.142, "b": 0.138, "c": 0.121}, "Na": {"a": 0.141, "b": 0.144, "c": 0.155}, "Th": {"a": 0.087, "b": 0.086, "c": 0.094}, "S": {"a": 0.109, "b": 0.109, "c": 0.107}}}, "ground_state": {"method": "r²SCAN+rVV10", "program": "dft", "energy_above_hull_meV_per_atom": 0, "magnetic_order": "none"}, "notes_on_the_results": {"notes": ["The zone's boundary is listed only where a wave doubles the cell. The softest mode there has 50% of its kinetic energy on Th, 36% on Rb and 14% on S. Rb moves furthest."]}, "run_times": {"this_property": ["r²SCAN+rVV10 single point (12 atoms, 4×4×4 k-mesh): 24 s on 4 vCPUs (Intel Xeon).", "r²SCAN+rVV10 single point, 98 runs: from 6 s (12 atoms, 4×4×4 k-mesh) to 62 s (24 atoms, 32 k-points) on 16 vCPUs, summing to 37 min.", "r²SCAN DFPT permittivity and Born charges with their ground state (12 atoms, 24 k-points, further k-points of its own for the field's response): 29 s on 16 vCPUs (Intel Xeon).", "phonopy, phonon spectrum and thermal properties from given force constants (12 atoms): 5 s on 4 vCPUs (Intel Xeon).", "phonopy, phonon density of states from given force constants (12 atoms): 2 s on 4 vCPUs (Intel Xeon).", "phonopy, phonon dispersion from given force constants (12 atoms): 1 s on 4 vCPUs (Intel Xeon).", "Together these used 10 vCPU-hours."]}}